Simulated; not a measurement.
{"material": "amorphous Sb₃₆Ge₃₄Te₃₀", "family": "selector and phase-change alloys", "design": {"base": "Ge", "second": "Sb", "second_percent": 36, "third": "Te", "third_percent": 30, "fourth": null, "fourth_percent": 0}, "nominal_atomic_percent": {"Ge": 34.0, "Sb": 36.0, "Te": 30.0}, "method": "One cell of this glass, which learned potentials quenched from the melt and DFT then relaxed. One cell's values scatter about the glass's. The melts were cooled under a load, which was chosen to bring six trial glasses near their measured densities. So fast a quench leaves more disorder than a real glass has, and the composition may really crystallise or unmix. VASP then calculated the cells in r²SCAN+rVV10 at one k-point, without spin. A cell counts as relaxed if no force is over 0.15 eV/Å. A learned potential proposes how the ions follow a strain or a field, and directions in which it slides are pinned. That can leave one cell's modulus a fifth too high. The moduli are Voigt's averages, an upper bound. Neighbours are counted within 0.4 Å of the sum of their covalent radii but not across four-membered rings, and their means are over the atoms. The mean bond length averages each kind of bond's median. The formation energy is from the elements' crystals and molecules, whose runs had their own cutoff and k-meshes, with no correction. The electrons' responses are plain r²SCAN's. The spectrum is of independent electrons on a finer mesh, with the empty bands raised by HSE06's shift. Tauc's line is fitted where α is 100,000 to 400,000 per cm. The index is at 1550 nm, from that spectrum alone. The index leaves out the defects' absorption, below the Tauc gap or under 0.25 eV in r²SCAN. A nearly gapless cell's index can be a fifth from the others'.", "check_against_measurements": {"summary": "Against measurements on chalcogenide films and glasses, this method's mean error, and its root-mean-square error in a change, were: density 3% low and 4% (32 cases, and 1 with no value); Young's modulus 14% low and 20% (32 cases); index 7% high and 11% (18 cases); dielectric constant κ 4% high and 24% (8 cases, and 2 with no value); Tauc gap 22% low and 29% (27 cases). Over amorphous materials of all sorts, they were 1% high and 2% for 50 bond lengths, and 1% high and 13% for 53 coordination numbers. Between like materials the Tauc gap did no better than predicting no change. There were too few cases to judge dielectric constant κ. No formation energy or thermal conductivity was compared.", "properties": {"density": {"bar": "met", "least_change_taken_as_resolved": "10%"}, "Young's modulus": {"bar": "missed, with an error in a change of 20%, against a bar of 13% and 44% for predicting no change", "least_change_taken_as_resolved": "22%"}, "refractive index": {"bar": "missed, with an error in a change of 11%, against a bar of 3.5% and 22% for predicting no change", "least_change_taken_as_resolved": "13%"}, "mean bond length": {"bar": "missed, with an error in a change of 2.7% among films, against a bar of 2% and 22% for predicting no change", "least_change_taken_as_resolved": "4%"}, "mean coordination number": {"bar": "missed, with an error in a change of 13% (15% among films), against a bar of 10% and 69% for predicting no change", "least_change_taken_as_resolved": "17%"}}, "failed": {"Tauc gap, between like materials": "an error in a change of 29%, against a bar of 9% and 24% for predicting no change"}}, "doubts": ["Its gap in r²SCAN is under 0.25 eV on the spectrum's finer mesh, and defect levels often inflate such a cell's ε∞, which here is 24.9."], "atoms_in_the_cell": {"Ge": 34, "Sb": 36, "Te": 30}, "density_g_per_cm3": 5.732, "youngs_modulus_gpa": 32.136, "mean_coordination": 3.08, "mean_bond_length_angstrom": 2.729, "formation_energy_ev_per_atom": 0.102, "refractive_index": 5.426, "bulk_modulus_gpa": 24.063, "shear_modulus_gpa": 12.579, "electronic_dielectric_constant": 24.944, "hse06_gap_between_levels_at_gamma_ev": 0.6, "failures": [], "structure_from_the_learned_potential": {"cubic_cell_side_angstrom": 14.492, "positions_angstrom": {"Ge": [[6.403, 5.86, 9.504], [6.039, 8.25, 10.127], [6.52, 4.343, 2.182], [10.737, 0.361, 1.071], [7.706, 2.187, 2.997], [0.415, 4.722, 7.481], [12.921, 10.24, 14.461], [10.298, 13.669, 3.2], [5.808, 8.189, 1.857], [0.114, 9.305, 9.794], [5.465, 7.053, 5.952], [0.416, 13.115, 4.83], [2.822, 2.237, 6.453], [5.97, 7.311, 14.01], [7.132, 11.041, 13.063], [3.682, 6.025, 7.279], [3.763, 8.598, 10.824], [4.218, 4.585, 9.2], [9.435, 6.833, 14.047], [2.251, 3.853, 2.116], [7.062, 8.725, 12.302], [13.172, 1.541, 13.166], [11.054, 6.055, 5.714], [9.612, 8.702, 1.163], [12.547, 4.069, 10.148], [9.596, 0.641, 11.56], [1.989, 0.782, 0.71], [7.906, 14.258, 3.757], [4.482, 3.393, 1.038], [11.071, 10.01, 12.726], [11.451, 12.249, 5.982], [13.334, 12.498, 1.16], [8.016, 8.436, 2.929], [2.269, 4.59, 5.93]], "Sb": [[12.212, 8.328, 1.692], [1.699, 2.543, 13.122], [8.403, 10.287, 4.762], [2.747, 12.308, 7.914], [5.08, 11.989, 0.032], [0.767, 1.747, 10.132], [3.885, 1.048, 4.345], [10.923, 11.071, 3.589], [2.234, 7.981, 8.666], [4.384, 3.715, 12.852], [3.98, 10.094, 1.978], [2.163, 8.182, 0.811], [5.33, 12.346, 9.249], [9.735, 12.535, 8.103], [0.708, 0.847, 7.312], [0.849, 9.902, 13.436], [10.984, 4.309, 2.103], [1.264, 1.559, 3.173], [7.404, 5.063, 14.063], [5.429, 1.048, 12.527], [2.573, 9.805, 6.506], [4.812, 2.141, 8.237], [3.514, 6.96, 13.046], [12.252, 6.708, 11.075], [11.525, 11.23, 10.408], [8.936, 2.092, 7.468], [8.4, 4.747, 10.931], [7.598, 5.931, 7.039], [6.908, 10.087, 8.388], [13.298, 9.336, 4.535], [5.404, 9.679, 5.959], [1.512, 4.53, 9.982], [12.176, 8.668, 8.948], [2.026, 5.989, 3.656], [9.527, 7.964, 11.68], [4.946, 6.22, 3.462]], "Te": [[12.105, 0.054, 4.9], [11.93, 6.039, 14.327], [12.932, 5.424, 3.766], [0.5, 10.991, 2.961], [0.385, 7.57, 11.867], [3.31, 0.423, 10.566], [1.141, 13.028, 14.224], [4.63, 0.725, 0.911], [10.098, 8.693, 6.411], [6.506, 3.41, 6.206], [14.268, 11.783, 10.738], [3.665, 11.2, 11.302], [7.638, 13.992, 6.446], [11.162, 3.12, 12.278], [9.838, 2.761, 4.438], [0.705, 4.622, 0.18], [9.375, 11.109, 0.022], [8.843, 6.086, 3.684], [7.499, 2.104, 10.216], [13.732, 6.956, 6.885], [10.344, 4.751, 8.672], [6.671, 12.185, 2.572], [12.754, 2.028, 1.37], [13.808, 11.285, 6.738], [8.546, 1.658, 0.462], [8.055, 12.544, 11.168], [13.243, 2.824, 6.897], [11.018, 0.359, 9.154], [3.339, 12.862, 5.153], [11.648, 13.755, 13.337]]}}, "structure_relaxed_by_dft": {"cubic_cell_side_angstrom": 14.572, "positions_angstrom": {"Ge": [[6.57, 5.989, 9.539], [6.175, 8.362, 10.226], [6.601, 4.334, 2.073], [10.781, 0.366, 1.296], [7.529, 2.058, 2.867], [0.502, 4.869, 7.531], [12.96, 10.317, 14.459], [10.231, 13.753, 3.428], [5.833, 8.071, 1.814], [0.224, 9.419, 9.88], [5.619, 7.14, 6.002], [0.359, 13.128, 4.598], [2.975, 2.295, 6.551], [5.979, 7.303, 13.992], [6.968, 11.129, 13.188], [3.853, 6.104, 7.339], [3.846, 8.674, 10.795], [4.381, 4.69, 9.277], [9.476, 6.933, 13.928], [2.311, 3.862, 2.173], [7.181, 8.833, 12.42], [13.25, 1.43, 13.372], [11.432, 6.215, 5.636], [9.584, 8.722, 1.057], [12.564, 3.427, 9.796], [9.946, 0.992, 11.892], [1.947, 0.745, 0.851], [7.746, 14.194, 3.622], [4.509, 3.312, 1.043], [11.017, 10.316, 12.829], [11.154, 12.092, 6.618], [13.343, 12.417, 1.303], [8.059, 8.423, 2.905], [2.409, 4.65, 6.014]], "Sb": [[12.189, 8.446, 1.643], [1.662, 2.436, 13.278], [8.594, 10.302, 4.738], [2.767, 12.37, 7.899], [4.949, 11.972, 0.201], [0.905, 1.913, 10.183], [3.95, 1.064, 4.403], [10.911, 11.178, 3.178], [2.319, 7.942, 8.71], [4.347, 3.687, 12.968], [3.935, 9.936, 2.007], [2.155, 8.121, 0.648], [5.378, 12.475, 9.363], [10.056, 13.204, 8.899], [0.781, 0.958, 7.385], [0.809, 9.908, 13.422], [11.038, 4.458, 1.933], [1.303, 1.651, 3.338], [7.477, 5.086, 13.877], [5.495, 1.069, 12.489], [2.727, 9.82, 6.597], [4.989, 2.223, 8.334], [3.506, 6.985, 12.937], [12.145, 6.388, 10.346], [11.526, 11.109, 10.314], [8.89, 1.682, 6.772], [8.47, 4.855, 11.076], [7.835, 6.083, 7.027], [7.02, 10.256, 8.528], [12.952, 9.898, 4.802], [5.545, 9.791, 6.069], [1.662, 4.753, 10.038], [12.537, 8.653, 8.598], [2.185, 6.005, 3.725], [9.696, 8.2, 11.635], [5.081, 6.14, 3.554]], "Te": [[11.526, 14.508, 5.568], [12.005, 6.172, 14.337], [13.1, 5.383, 3.583], [0.452, 10.775, 3.096], [0.066, 7.663, 11.916], [3.32, 0.385, 10.694], [1.11, 13.032, 14.533], [4.584, 0.625, 0.946], [9.765, 8.57, 6.665], [6.56, 3.437, 6.258], [14.125, 11.968, 10.728], [3.593, 11.257, 11.255], [7.252, 13.992, 6.189], [11.396, 3.27, 12.487], [9.757, 2.65, 4.217], [0.643, 4.534, 0.264], [9.246, 11.202, 0.105], [8.955, 6.117, 3.732], [7.68, 2.191, 10.535], [14.038, 7.095, 6.561], [10.598, 4.806, 8.46], [6.583, 12.037, 2.647], [12.815, 2.023, 1.471], [13.954, 11.669, 6.813], [8.61, 1.583, 0.445], [7.926, 12.715, 11.4], [13.401, 2.939, 6.897], [11.83, 0.562, 9.906], [3.138, 12.956, 5.06], [11.684, 13.736, 13.709]]}}, "run_times": ["melt and quench on a learned NEP in LAMMPS, and an anneal on PET-MAD-S 1.6, 6 runs (100 atoms): 1,065 to 1,153 s each on 4 vCPUs (AMD EPYC).", "r²SCAN+rVV10 relaxation in VASP, 6 runs (100 atoms): 576 to 2,291 s each on 16 vCPUs (AMD EPYC).", "r²SCAN response to a field in VASP, with no result, 3 runs: 60 to 96 s each on 16 vCPUs (AMD EPYC, Intel Xeon).", "r²SCAN+rVV10 elastic constants in VASP, 6 runs (100 atoms): 758 to 3,307 s each on 16 vCPUs (AMD EPYC, Intel Xeon).", "HSE06 levels in VASP, 4 runs (100 atoms): 146 to 217 s each on 16 vCPUs (AMD EPYC, Intel Xeon).", "r²SCAN optical spectrum in VASP, 4 runs (100 atoms): 316 to 713 s each on 16 vCPUs (AMD EPYC, Intel Xeon).", "r²SCAN response to a field in VASP (100 atoms): 1,866 s on 16 vCPUs (Intel Xeon).", "r²SCAN+rVV10 force constants in VASP (100 atoms): 480 s on 16 vCPUs (Intel Xeon)."]}